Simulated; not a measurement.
{"formula": "C12H28Cl2CuN4O2", "space_group": "P-1", "property": "electric field gradients and quadrupole couplings", "method": {"name": "r²SCAN+rVV10", "program": "dft", "known_error": "In our tests on 74 crystals, none a known magnet or with a U, 83 quadrupole couplings lay typically 10% from the measured ones, but small ones can be far off, and in four salts with nearly degenerate d orbitals Fe's Mössbauer splittings were mostly 1.6 to 3 times too large."}, "notes": ["The gradients are for atoms at rest. Vzz is the tensor's principal value of largest size. A coupling is the size of eQVzz/h, for the isotope's tabulated quadrupole moment Q (Stone, IAEA, INDC(NDS)-0833, 2021). A site's number counts its element's sites in the structure's order.", "The gradients are those of the magnetic state, whose order, uneven filling of the orbitals or slight distortion can give a site a gradient or an asymmetry that the structure's symmetry forbids. Where it makes a site's atoms differ, the largest is given. An NQR line leaves out the hyperfine field of that order, which would split it.", "Our tests had no ²H, and no ¹⁴N in a molecule. Where water or a CH₃, NH₃ or NH₄ group turns, a measured coupling is an average, and can be far smaller.", "The remaining notes are on the crystal's structure and ground state.", "r²SCAN binds monovalent Cu in halides too weakly against divalent Cu and the metal, by 0.3 to 0.5 eV for each Cu atom in our tests against measurement. So it makes the real CuCl, CuBr and CuI unstable, and halides with less Cu too stable.", "Without a U, the gap in r²SCAN+rVV10 of a compound with moments on an open d shell can be several times too narrow.", "r²SCAN+rVV10 can choose the wrong magnetic order, or give one to a crystal that really has none."], "caution": "Some of these results are doubtful; see the notes after them.", "structure": {"cell": {"a": 6.443, "b": 7.712, "c": 8.575, "alpha": 95.85, "beta": 108.44, "gamma": 96.41}, "sites": [["N", "2i", 0.1659, 0.1492, 0.8922], ["N", "2i", 0.2283, 0.2554, 0.2488], ["H", "2i", 0.0463, 0.6159, 0.8368], ["H", "2i", 0.0743, 0.1511, 0.7715], ["H", "2i", 0.0805, 0.3904, 0.961], ["H", "2i", 0.1508, 0.8355, 0.6827], ["H", "2i", 0.1545, 0.6212, 0.5853], ["H", "2i", 0.1651, 0.5021, 0.343], ["H", "2i", 0.1515, 0.014, 0.4471], ["H", "2i", 0.3067, 0.0988, 0.8933], ["H", "2i", 0.3321, 0.4087, 0.9178], ["H", "2i", 0.3607, 0.1291, 0.6312], ["H", "2i", 0.4318, 0.4748, 0.2153], ["H", "2i", 0.4851, 0.3409, 0.4788], ["H", "2i", 0.4786, 0.1245, 0.3806], ["H", "2i", 0.4992, 0.2633, 0.1661], ["Cu", "1a", 0, 0, 0], ["C", "2i", 0.0476, 0.7106, 0.6139], ["C", "2i", 0.0755, 0.3699, 0.2809], ["C", "2i", 0.2316, 0.3332, 0.9766], ["C", "2i", 0.2464, 0.1436, 0.5101], ["C", "2i", 0.3616, 0.3372, 0.158], ["C", "2i", 0.3754, 0.2191, 0.4068], ["O", "2i", 0.0994, 0.2581, 0.5405], ["Cl", "2i", 0.3041, 0.8441, 0.0963]], "relaxed_in": "r²SCAN+rVV10", "starting_structure": "a measured one from the Crystallography Open Database"}, "values": {"sites": {"N1": {"Vzz_1e21_V_per_m2": -5.22, "asymmetry": 0.42, "isotope": "14N", "quadrupole_coupling_size_MHz": 2.58, "highest_NQR_line_MHz": 2.21}, "N2": {"Vzz_1e21_V_per_m2": -10.1, "asymmetry": 0.03, "isotope": "14N", "quadrupole_coupling_size_MHz": 4.97, "highest_NQR_line_MHz": 3.77}, "H1": {"Vzz_1e21_V_per_m2": 2.7, "asymmetry": 0.06, "isotope": "2H", "quadrupole_coupling_size_MHz": 0.186, "highest_NQR_line_MHz": 0.142}, "H2": {"Vzz_1e21_V_per_m2": 3.4, "asymmetry": 0.09, "isotope": "2H", "quadrupole_coupling_size_MHz": 0.235, "highest_NQR_line_MHz": 0.182}, "H3": {"Vzz_1e21_V_per_m2": 2.75, "asymmetry": 0.04, "isotope": "2H", "quadrupole_coupling_size_MHz": 0.19, "highest_NQR_line_MHz": 0.144}, "H4": {"Vzz_1e21_V_per_m2": 2.62, "asymmetry": 0.07, "isotope": "2H", "quadrupole_coupling_size_MHz": 0.181, "highest_NQR_line_MHz": 0.139}, "H5": {"Vzz_1e21_V_per_m2": 2.72, "asymmetry": 0.07, "isotope": "2H", "quadrupole_coupling_size_MHz": 0.188, "highest_NQR_line_MHz": 0.144}, "H6": {"Vzz_1e21_V_per_m2": 2.56, "asymmetry": 0.06, "isotope": "2H", "quadrupole_coupling_size_MHz": 0.177, "highest_NQR_line_MHz": 0.136}, "H7": {"Vzz_1e21_V_per_m2": 2.6, "asymmetry": 0.07, "isotope": "2H", "quadrupole_coupling_size_MHz": 0.18, "highest_NQR_line_MHz": 0.138}, "H8": {"Vzz_1e21_V_per_m2": 3.2, "asymmetry": 0.1, "isotope": "2H", "quadrupole_coupling_size_MHz": 0.221, "highest_NQR_line_MHz": 0.171}, "H9": {"Vzz_1e21_V_per_m2": 2.71, "asymmetry": 0.05, "isotope": "2H", "quadrupole_coupling_size_MHz": 0.187, "highest_NQR_line_MHz": 0.143}, "H10": {"Vzz_1e21_V_per_m2": 2.6, "asymmetry": 0.08, "isotope": "2H", "quadrupole_coupling_size_MHz": 0.18, "highest_NQR_line_MHz": 0.138}, "H11": {"Vzz_1e21_V_per_m2": 2.54, "asymmetry": 0.07, "isotope": "2H", "quadrupole_coupling_size_MHz": 0.176, "highest_NQR_line_MHz": 0.135}, "H12": {"Vzz_1e21_V_per_m2": 2.56, "asymmetry": 0.05, "isotope": "2H", "quadrupole_coupling_size_MHz": 0.177, "highest_NQR_line_MHz": 0.135}, "H13": {"Vzz_1e21_V_per_m2": 2.72, "asymmetry": 0.05, "isotope": "2H", "quadrupole_coupling_size_MHz": 0.188, "highest_NQR_line_MHz": 0.143}, "H14": {"Vzz_1e21_V_per_m2": 2.65, "asymmetry": 0.05, "isotope": "2H", "quadrupole_coupling_size_MHz": 0.183, "highest_NQR_line_MHz": 0.14}, "Cu": {"Vzz_1e21_V_per_m2": -10.0, "asymmetry": 0.34, "Vzz_axis": "at 87° to its shortest bond (to N)", "isotope": "63Cu", "quadrupole_coupling_size_MHz": 53.4, "highest_NQR_line_MHz": 27.2}, "C1": {"Vzz_1e21_V_per_m2": 3.75, "asymmetry": 0.2}, "C2": {"Vzz_1e21_V_per_m2": 2.22, "asymmetry": 0.45}, "C3": {"Vzz_1e21_V_per_m2": 2.93, "asymmetry": 0.22}, "C4": {"Vzz_1e21_V_per_m2": 3.89, "asymmetry": 0.25}, "C5": {"Vzz_1e21_V_per_m2": 2.26, "asymmetry": 0.33}, "C6": {"Vzz_1e21_V_per_m2": 2.1, "asymmetry": 0.29}, "O": {"Vzz_1e21_V_per_m2": -18.5, "asymmetry": 0.84, "isotope": "17O", "quadrupole_coupling_size_MHz": 11.4, "highest_NQR_line_MHz": 3.1}, "Cl": {"Vzz_1e21_V_per_m2": 9.81, "asymmetry": 0.02, "isotope": "35Cl", "quadrupole_coupling_size_MHz": 19.4, "highest_NQR_line_MHz": 9.69}}}, "ground_state": {"method": "r²SCAN+rVV10", "program": "dft", "energy_above_hull_meV_per_atom": 163, "magnetic_order": "antiferromagnetic"}, "notes_on_the_results": {"notes": ["By Löwdin's projections, Cu's d orbitals hold 9.38 electrons, and dxy + dx²−y² − (dxz + dyz)/2 − dz² is −0.50, with z along the axis of Vzz. These counts move charge from anions to cations, so they compare only between sites with like neighbours, and to about 0.03 electron. A positive imbalance makes Vzz more positive, but uneven p orbitals, which aren't counted, often outweigh it.", "Where the asymmetry is near 1, Vzz's sign and axis say little.", "The remaining notes are on the crystal's structure and ground state.", "Its volume ends 7% smaller than in the measured structure from which it began. The calculation leaves out thermal and zero-point expansion."]}, "run_times": {"this_property": ["r²SCAN+rVV10 single point with electric field gradients (98 atoms, 60 k-points, spin-polarised): 2.2 min on 16 vCPUs (AMD EPYC).", "r²SCAN+rVV10 single point (98 atoms, 60 k-points, spin-polarised): 2.6 min on 16 vCPUs (AMD EPYC).", "Together these used 77 vCPU-minutes."]}}